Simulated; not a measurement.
{"formula": "Mg2IrSn2", "space_group": "C2/m", "property": "optical response and colour of a metal", "method": {"name": "r²SCAN", "program": "dft", "known_error": "In our tests on 21 metals, its reflectance near 633 nm missed the measured one by 4 percentage points in the median, but by 19 to 28 in copper, TiN and AuAl₂, and in an earlier test by 38 in VN."}, "notes": ["The spectrum is that of independent particles, without local fields or spin–orbit coupling. The free electrons' damping isn't calculated, but taken as 0.1 eV. The transitions between bands are smeared by 0.1 eV, and their lifetimes, which would smooth peaks and dips, are left out.", "A reflectance is a flat surface's at normal incidence, and the colour is that of its mirror reflection in daylight. They and ε are means over polarisations. The film is free-standing and has that mean ε, and the sunlight is AM1.5G. The sphere is far smaller than the wavelength, and a value for a range is a mean over photon energy.", "The lowest plasmon is taken as the first energy at which ε₁ rises through zero with an ε₂ under 2, or under 5 if that zero is sharp. The strongest peak of energy loss can lie far higher. Over 8 eV ε₁ often grazes zero, so the plasmon can be many eV wide, and another zero could have counted. Its energy hasn't been tested against measurement.", "The remaining notes are on the crystal's structure and ground state.", "r²SCAN puts grey tin, the reference for Sn, about 0.1 eV per atom too far below white tin, the metal (against the real difference in Mehl et al., arXiv:2010.07168). So a metal's formation energy can be about 0.1 eV too high for each Sn atom, as our fit to measured intermetallics also finds, with a wide scatter. That changes its energy above the hull only where elemental Sn is a competing phase."], "structure": {"cell": {"a": 9.914, "b": 4.122, "c": 11.347, "beta": 111.45}, "sites": [["Mg", "4i", 0.0229, 0, 0.1904], ["Mg", "4i", 0.1921, 0, 0.6522], ["Ir", "4i", 0.3029, 0, 0.1809], ["Sn", "4i", 0.3412, 0, 0.9539], ["Sn", "4i", 0.4575, 0, 0.6077]], "relaxed_in": "r²SCAN", "starting_structure": "a guess, made by putting other elements into a known structure and scaling its cell"}, "values": {"unscreened_plasma_energy_of_free_electrons_eV": 4.61, "least_unscreened_plasma_energy_over_polarisations_eV": 3.46, "polarisation_of_plasmon_and_onset": "in the direction in which the crystal conducts best", "lowest_plasmon_eV": 14.63, "interband_onset_eV": null, "reflectance_percent": {"450 nm": 47, "550 nm": 46, "633 nm": 51, "650 nm": 52}, "permittivity_at_633_nm": {"ε1": -1.2, "ε2": 11}, "interband_ε2": {"0.5 eV": 87, "0.75 eV": 48, "1 eV": 29, "1.25 eV": 17, "1.5 eV": 14, "2 eV": 11, "3 eV": 13, "5 eV": 8.1}, "plasmonic_quality_−ε1/ε2_at_633_nm": 0.11, "colour_CIELAB": {"L*": 75, "a*": 2, "b*": 0, "C*": 2}, "sunlight_absorbed_by_an_opaque_piece_percent": 40, "daylight_through_a_10_nm_film_percent": 34, "width_of_hyperbolic_range_eV": 0.0, "absorption_of_a_small_sphere_in_water_um2_per_um3": {"400 to 700 nm": 19, "700 to 1350 nm": 6.4}, "mean_interband_ε2_from_800_to_2500_nm": 35}, "ground_state": {"method": "r²SCAN", "program": "dft", "energy_above_hull_meV_per_atom": 73, "magnetic_order": "none"}, "notes_on_the_results": {"notes": ["The free electrons' plasma energy is 4.61 eV (5.3 along b, 4.9 perpendicular to the ab plane and 3.5 along a). The plasmon is given for light polarised in the direction in which the crystal conducts best. That polarisation's ε₁ first rises through zero at 2.29 eV, but with an ε₂ of 11 that is too damped to count as a plasmon. The lowest zero that is sharp, or has little loss, is the plasmon at 14.63 eV.", "Up to 8 eV, the mean ε₂ of the transitions between bands has a local peak of 15 at 2.5 eV. For light polarised in the direction in which the crystal conducts best, the ε₂ of the transitions between bands is already over 1 at 0.3 eV, the lowest energy that is looked at, so no onset is given. A clear window, in which it stays under 1 just above the plasmon, is looked for only where the plasmon lies under 5 eV.", "At 633 nm, by axis, ε is −7.9 + 12i along c, −4.4 + 9.5i along b and 8.6 + 11i perpendicular to the bc plane. Depending on the polarisation, the reflectance runs from 39 to 62%, a contrast of 23 points.", "The absorption of a small sphere of it in water has no strong, clear peak between 0.5 and 5 eV, but rises to 65 μm² per μm³ by 5 eV. The sphere's plasmon needs ε₁ near −3.5 and a small ε₂.", "From 1.41 eV to 3.41 eV, ε₁ is negative for one polarisation and positive for another. But to count as hyperbolic it has to be larger in size than ε₂ in both, and no such range is 0.05 eV wide. Within that stretch it comes nearest at 1.90 eV, where ε is −8.9 + 13i along c and 7.7 + 11i perpendicular to the bc plane."]}, "run_times": {"this_property": ["r²SCAN single point with independent-particle optics (10 atoms, 288 k-points, 144-point k-mesh for the optics, 139 bands, k·p interpolation between the k-points): 44 s on 16 vCPUs (AMD EPYC)."]}}